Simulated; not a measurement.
{"formula": "Mn2Pd4Au3", "space_group": "C2/m", "property": "orbital make-up of the electronic states", "method": {"name": "r²SCAN, with Löwdin's projections of the states", "program": "our DFT code", "known_error": "In our tests on 61 crystals, our DFT code and VASP agreed within 0.05 eV on a centre and 1 point on a share nine times in ten, but another choice of orbitals often changes a share by 10 to 60% of itself, and typically moves a centre by 0.1 eV, or by 0.3 for an early metal's d and 0.7 for a metal's p."}, "notes": ["Our DFT code projects the states on free atoms' orbitals, made orthogonal by Löwdin's method, and our own script averages over energy, so counts and shares are approximate.", "A shell's centre is the mean energy of the middle 80% of its filled states, over all its element's atoms, and its marks are the means around their 10% and 90% points. Its count includes its share of the bonds, so a formally empty shell has one too.", "Energies are from the Fermi level, and states are counted down to −12 eV. A shell may have gaps between its marks, so its centre is a mean and needn't be a level. Weight in a distant band can pull a mark far out, and the centre too.", "Densities of states are of both spins, and are converged to about 5%, except beside narrow peaks and in dips. Those at the Fermi level are averaged over about 0.1 eV, so beside a steep edge they take in its tail.", "These states are calculated without spin–orbit coupling, which would split Au 5d.", "The remaining notes are on the crystal's structure and ground state.", "r²SCAN can give a metal moments that are too large, or that the real one lacks, and can choose the wrong order."], "caution": "Some of these results are doubtful; see the notes after them.", "structure": {"cell": {"a": 8.843, "b": 4.006, "c": 8.402, "beta": 107.69}, "sites": [["Mn", "4i", 0.3327, 0, 0.7835], ["Pd", "4i", -0.0004, 0, 0.67], ["Pd", "4i", 0.3335, 0, 0.1106], ["Au", "2a", 0, 0, 0], ["Au", "4i", 0.3335, 0, 0.4433]], "relaxed_in": "r²SCAN", "starting_structure": "a calculated one from the Alexandria database"}, "values": {"filled_shells": {"Mn 3d": {"electrons_per_atom": 5.4, "centre_eV": -3.31, "lower_mark_eV": -5.2, "upper_mark_eV": -1.6}, "Pd 4d": {"electrons_per_atom": 9.4, "centre_eV": -2.6, "lower_mark_eV": -5.1, "upper_mark_eV": -1.0}, "Au 5d": {"electrons_per_atom": 9.7, "centre_eV": -4.58, "lower_mark_eV": -6.0, "upper_mark_eV": -2.0}}, "states_at_the_fermi_level_per_eV_per_atom": 0.26, "mean_states_per_eV_per_atom_in_ranges_from_the_fermi_level": {"−1.5 to 0 eV": 0.94, "−0.3 to 0 eV": 0.24, "0 to 0.3 eV": 0.31, "0 to 1.5 eV": 0.37}, "shares_at_the_fermi_level_percent": {"Pd 4d": 32, "Mn 3d": 12, "Au 5d": 8, "the rest": 48}, "states_at_the_fermi_level_per_eV_per_atom_of_its_element": {"Mn 3d": 0.14, "Pd 4d": 0.18, "Au 5d": 0.063}}, "ground_state": {"method": "r²SCAN", "program": "our DFT code", "energy_above_hull_meV_per_atom": 17, "magnetic_order": "antiferromagnetic"}, "notes_on_the_results": {"notes": ["Within 1.5 eV of the Fermi level the density of states, per eV and atom and averaged over about 0.1 eV, is highest (1.75) at −1.35 eV. Within 1.5 eV of the Fermi level it is lowest (0.24) at −0.15 eV.", "The rest of the states lies in shells that aren't named, such as most elements' outer s, or in no orbital, as between the atoms. At the Fermi level it is so large that the named shells are a poor description. Most metals' empty p shells aren't projected on, so their neighbours' counts and shares take in part of that weight."]}, "run_times": {"this_property": ["Our DFT code, r²SCAN single point with density of states (18 atoms, 225 k-points, 1,024-point k-mesh for the density of states, spin-polarised): 2.5 min on 16 vCPUs (AMD EPYC)."]}}